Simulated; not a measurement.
{"formula": "Rb3KZn2Sn2", "space_group": "Pm", "property": "electric field gradients and quadrupole couplings", "method": {"name": "r²SCAN", "program": "dft", "known_error": "In our tests on 74 crystals, 83 quadrupole couplings of various elements lay typically 10% from the measured ones, and within 25% four times in five, though small ones can be far off."}, "notes": ["The gradients are for atoms at rest. Vzz is the tensor's principal value of largest size. A coupling is the size of eQVzz/h, for the isotope's tabulated quadrupole moment Q (Stone, IAEA, INDC(NDS)-0833, 2021). A site's number counts its element's sites in the structure's order.", "Spin–orbit coupling is left out, which can move the gradients at and beside Sn. In our tests it moved some heavy elements' by next to nothing, and Bi's in Bi₂Se₃ by over half."], "caution": "Some of these results are doubtful; see the notes after them.", "values": {"sites": {"Rb1": {"Vzz_1e21_V_per_m2": -2.35, "asymmetry": 0.14, "isotope": "87Rb", "quadrupole_coupling_size_MHz": 7.59, "highest_NQR_line_MHz": 3.81}, "Rb2": {"Vzz_1e21_V_per_m2": -1.63, "asymmetry": 0.92, "isotope": "87Rb", "quadrupole_coupling_size_MHz": 5.25, "highest_NQR_line_MHz": 2.97}, "Rb3": {"Vzz_1e21_V_per_m2": -2.27, "asymmetry": 0.07, "isotope": "87Rb", "quadrupole_coupling_size_MHz": 7.33, "highest_NQR_line_MHz": 3.67}, "K": {"Vzz_1e21_V_per_m2": -0.65, "asymmetry": 0.83, "isotope": "39K", "quadrupole_coupling_size_MHz": 0.947, "highest_NQR_line_MHz": 0.525}, "Zn": {"Vzz_1e21_V_per_m2": -13.0, "asymmetry": 0.29, "Vzz_axis": "towards a neighbouring Sn", "isotope": "67Zn", "quadrupole_coupling_size_MHz": 38.2, "highest_NQR_line_MHz": 11.3}, "Sn1": {"Vzz_1e21_V_per_m2": -1.93, "asymmetry": 0.55}, "Sn2": {"Vzz_1e21_V_per_m2": 1.75, "asymmetry": 0.03}}}, "structure": {"cell": {"a": 6.85, "b": 6.618, "c": 7.139, "beta": 107.69}, "sites": [["Rb", "1a", 0, 0, 0], ["Rb", "1a", 0.3434, 0, 0.6729], ["Rb", "1b", 0.0515, 0.5, 0.3518], ["K", "1b", 0.7143, 0.5, 0.6819], ["Zn", "2c", 0.5253, 0.2493, 0.181], ["Sn", "1a", 0.7619, 0, 0.4252], ["Sn", "1b", 0.2986, 0.5, 0.9299]], "relaxed_in": "r²SCAN", "starting_structure": "a calculated one from the Open Quantum Materials Database"}, "ground_state": {"method": "r²SCAN", "program": "dft", "energy_above_hull_meV_per_atom": 2, "magnetic_order": "none"}, "notes_on_the_results": {"notes": ["Where the asymmetry is near 1, Vzz's sign and axis say little.", "The remaining notes are on the crystal's structure and ground state.", "At its size, the gap in r²SCAN is typically 20 to 40% too narrow, by our tests, and can be under half the real one."]}, "run_times": {"this_property": ["r²SCAN single point with electric field gradients (8 atoms, 150 k-points): 28 s on 4 vCPUs (Intel Xeon)."]}}